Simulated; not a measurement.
{"formula": "Na2LiTaS4", "space_group": "P-42m", "property": "refractive index and optical absorption", "method": {"name": "r²SCAN+rVV10 by independent particles, moved to HSE06's gap, without excitons, local fields, phonons or spin–orbit coupling", "program": "dft", "known_error": "In our tests on 54 crystals with direct gaps over 1.2 eV, it missed the refractive index measured below the gap by 3% on average, while Abbe numbers were about a quarter too high, and absorption near the edge was often only half the measured."}, "notes": ["The remaining notes are on the crystal's structure and ground state.", "The gap in r²SCAN+rVV10 is typically 20 to 30% too narrow, by our tests."], "values": {"refractive_index_at_long_wavelengths": 1.76, "electronic_permittivity": 3.1, "refractive_index_at_589_nm": 1.82, "refractive_index_at_589_nm_by_polarisation": {"across c": 1.81, "along c": 1.85}, "birefringence_at_long_wavelengths": 0.028, "birefringence_at_589_nm": 0.034, "abbe_number": 16, "onset_of_direct_absorption_at_1_per_μm_eV": 4.32, "onset_above_band_gap_eV": 0.16, "onset_of_direct_absorption_at_10_per_μm_eV": 4.34, "direct_absorption_at_589_nm_per_μm": 0, "efficiency_of_an_ideal_solar_cell_0.5_μm_thick_by_direct_absorption_percent": 0.0}, "structure": {"cell": {"a": 6.82, "c": 6.043}, "sites": [["Na", "2e", 0.5, 0, 0], ["Li", "1b", 0.5, 0.5, 0.5], ["Ta", "1d", 0.5, 0.5, 0], ["S", "4n", 0.3099, 0.3099, 0.223]], "relaxed_in": "r²SCAN+rVV10", "starting_structure": "a calculated one from the Open Quantum Materials Database"}, "ground_state": {"method": "r²SCAN+rVV10", "program": "dft", "energy_above_hull_meV_per_atom": 106, "magnetic_order": "none"}, "notes_on_the_results": {"notes": ["Every transition is moved up by 0.69 eV, which makes the least direct gap 4.32 eV, as in HSE06. The band gap in HSE06 is 4.16 eV, and without phonons nothing is absorbed between the two.", "The transition across r²SCAN+rVV10's least direct gap, at Γ, is allowed: its Kane energy 2|p|²/m is 1.16 eV, as a mean over polarisations (0.00 across c and 3.5 along c).", "The polarisations' onsets lie close together: their spread, from where one reaches 1 per μm to where all do, is 0.04 eV.", "Up to 11 eV, the mean ε₂, smoothed by 0.1 eV, has 5 peaks, of which the lowest in energy and the most prominent are 5.3 at 4.7 eV, 6.2 at 5.5 eV, 5.4 at 7.7 eV and 2.8 at 9.2 eV.", "The onsets share the error of HSE06's gap. In our tests on crystals other than halides to which it gave 4 to 6 eV, HSE06 missed 14 measured band gaps by 0.4 eV on average, nearly always too narrow, and 28 edges of absorption by as much, either way."]}, "run_times": {"this_property": ["HSE06 single point with band energies (8 atoms, 3×3×3 k-mesh, bands at 7 k-points): 14 s on 16 vCPUs (Intel Xeon).", "r²SCAN+rVV10 single point with independent-particle optics (8 atoms, 54 k-points, 83 bands, k·p interpolation between the k-points): 30 s on 4 vCPUs (Intel Xeon).", "r²SCAN+rVV10 single point with independent-particle optics (8 atoms, 54 k-points, 1 k-point for the optics, 28 empty bands): 18 s on 4 vCPUs (Intel Xeon).", "Together these used 6.9 vCPU-minutes."]}}